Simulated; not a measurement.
{"formula": "Ca2AgSbSe4", "space_group": "P2/m", "property": "band gap", "method": {"name": "HSE06, without phonons or spin–orbit coupling, but for the values that name the coupling", "program": "dft", "known_error": "In our tests on 80 compounds of Cu or Ag, HSE06 missed the measured gap by 0.35 eV on average, and was usually too narrow."}, "notes": ["The change that spin–orbit coupling makes to the gap is from HSE06 made self-consistent with it.", "Coordinates of k are in the reciprocal axes of the conventional cell."], "values": {"band_gap_eV": 1.38, "gap_type": "indirect, but nearly direct", "valence_top_at": "zone-boundary point k = (0.5, 0, 0)", "conduction_bottom_at": "zone-boundary point k = (0, 0, 0.5)", "least_direct_gap_eV": 1.4, "least_direct_gap_at": "zone-boundary point k = (0.5, 0, 0)", "band_gap_with_spin_orbit_eV": 1.24, "least_direct_gap_with_spin_orbit_eV": 1.26}, "structure": {"cell": {"a": 7.085, "b": 4.145, "c": 7.193, "beta": 109.51}, "sites": [["Ag", "1a", 0, 0, 0], ["Ca", "1e", 0.5, 0.5, 0], ["Ca", "1g", 0.5, 0, 0.5], ["Sb", "1f", 0, 0.5, 0.5], ["Se", "2m", 0.2442, 0, 0.745], ["Se", "2n", 0.2431, 0.5, 0.2514]], "relaxed_in": "r²SCAN+rVV10", "starting_structure": "a calculated one from the Alexandria database"}, "ground_state": {"method": "r²SCAN+rVV10", "program": "dft", "energy_above_hull_meV_per_atom": 102, "band_gap_eV": 0.92, "band_gap_with_spin_orbit_eV": 0.83, "magnetic_order": "none"}, "run_times": {"this_property": ["HSE06 single point with band energies (8 atoms, 80 k-points, bands at 6 k-points): 25 s on 16 vCPUs (AMD EPYC).", "HSE06 single point (8 atoms, 16 k-points): 8 s on 16 vCPUs (AMD EPYC).", "HSE06+SOC single point (8 atoms, 16 k-points): 41 s on 16 vCPUs (AMD EPYC).", "Together these used 20 vCPU-minutes."]}}